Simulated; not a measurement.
{"formula": "C12H14Br2CdN2", "space_group": "P2_1/c", "property": "band gap", "method": {"name": "HSE06, without phonons or spin–orbit coupling, but for the values that name the coupling", "program": "dft", "known_error": "In our tests on ten ionic halides to which it gave 4 to 6 eV, HSE06 was 1.1 to 2.6 eV narrower than the measured band gap."}, "notes": ["Coordinates of k are in the reciprocal axes of the conventional cell."], "values": {"band_gap_eV": 4.25, "gap_type": "indirect", "valence_top_at": "Γ", "conduction_bottom_at": "zone-boundary point k = (0.5, 0, 0)", "least_direct_gap_eV": 4.55, "least_direct_gap_at": "Γ", "band_gap_with_spin_orbit_eV": 4.21}, "structure": {"cell": {"a": 3.902, "b": 14.776, "c": 11.539, "beta": 87.96}, "sites": [["N", "4e", -0.0011, 0.1573, 0.9529], ["H", "4e", -0.0536, 0.0897, 0.3732], ["H", "4e", 0.033, 0.0768, 0.6214], ["H", "4e", 0.2317, 0.6301, 0.7005], ["H", "4e", 0.2754, 0.7065, 0.2576], ["H", "4e", 0.2279, 0.1958, 0.103], ["H", "4e", 0.3668, 0.1513, 0.6551], ["H", "4e", 0.4223, 0.0734, 0.5397], ["Cd", "2a", 0, 0, 0], ["C", "4e", -0.0389, 0.1606, 0.3969], ["C", "4e", 0.1369, 0.6837, 0.6463], ["C", "4e", 0.1609, 0.726, 0.1772], ["C", "4e", 0.1163, 0.2207, 0.0242], ["C", "4e", 0.1038, 0.1869, 0.5007], ["C", "4e", 0.239, 0.1189, 0.5836], ["Br", "4e", 0.5129, 0.5322, 0.3321]], "relaxed_in": "r²SCAN+rVV10", "starting_structure": "a measured one from the Crystallography Open Database"}, "ground_state": {"method": "r²SCAN+rVV10", "program": "dft", "energy_above_hull_meV_per_atom": 147, "band_gap_eV": 3.38, "magnetic_order": "none"}, "notes_on_the_results": {"notes": ["The gap with spin–orbit coupling is HSE06's, less the 0.04 eV that the coupling takes from the gap in r²SCAN on this structure.", "The remaining notes are on the crystal's structure and ground state.", "Its volume ends 6% smaller than in the measured structure from which it began. The calculation leaves out thermal and zero-point expansion."]}, "run_times": {"this_property": ["HSE06 single point with band energies (62 atoms, 10 k-points, bands at 8 k-points): 41 s on 32 vCPUs (AMD EPYC).", "r²SCAN single point, 2 runs (62 atoms): 11 s (20 k-points) and 19 s (64 k-points) on 16 vCPUs (AMD EPYC).", "r²SCAN single point with band energies, 3 runs (62 atoms, 20 k-points): from 12 s (bands at 10 k-points) to 22 s (bands at 57 k-points) on 16 vCPUs (AMD EPYC), summing to 49 s.", "r²SCAN+SOC single point with band energies (62 atoms, 20 k-points, with a search for the band edges over many further k-points): 35 s on 16 vCPUs (AMD EPYC).", "Together these used 52 vCPU-minutes.", "Of these, the runs added for a study of the band edges with spin–orbit coupling (methods run: r²SCAN, r²SCAN+SOC) used 30 vCPU-minutes.", "A calculation may also rest on runs that weren't added for it."]}}